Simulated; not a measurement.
{"material": "amorphous SiO₂/largely crystalline HfO₂ with an oxide layer of 50% Cs and 50% Te", "family": "dipole layers between amorphous silica and largely crystalline hafnia", "design": {"dopant": "Te", "codopant": "Cs", "share": 50}, "added_cations_1e14_per_cm2": {"Cs": 3.63, "Te": 3.63}, "method": "Learned potentials made this structure. NEP89 quenched the two films, and PET-MAD relaxed them, and then, with every mass set to 25 u, melted the middle of the stack at 5000 K, held it at 3200 K for 4.5 ps, cooled it to 1400 K in 9 ps and then to 100 K, and relaxed it. r²SCAN at 500 eV (PAW, Γ point, dipole correction) then relaxed it for up to 12 steps, towards 0.12 eV/Å. Atoms tagged 0 stayed where the potentials put them, and those tagged 2 moved as one body. The undoped stacks' and crystalline oxides' values were calculated beforehand in the DFT code, with the same PAW files. A threshold shift is the vacuum step of a blank, which is the same stack with a layer of HfO₂, less this stack's.", "check_against_measurements": "This method missed its check: for six elements, differences between mean shifts were 0.32 V off, where 0.25 was allowed and predicting no change gives 0.44. That supports a large change's direction, and not its size. The other quantities are unchecked. No measured shift was compared for Cs. No measured shift was compared for Te.", "limits": "There is no silicon channel, gate metal or fixed charge, and the layer was put at the interface by hand. The potentials have no explicit long-range electrostatics. PET-MAD's energies favour large dipoles more than r²SCAN's do, so it probably exaggerates differences between layers. The slab's free faces can set its gap. The melt's height is fixed by an assumed volume for each oxide, which the added thickness mostly repeats.", "note": "This is one small glass. Its step scatters from glass to glass by 0.6 to 1.2 V, depending on the layer, so only the mean of many is a prediction. A state's shares are as the DFT code divides it among the atoms, and another division would give other shares.", "zero_of_the_shifts": "The blank only adds HfO₂ to HfO₂, which should shift nothing, yet its vacuum step lies 0.26 ± 0.05 V from that of the stack with no layer, for an unknown cause. So the zero of these shifts is unsure by about that much, and those from the blank were mostly more negative than the measured ones.", "threshold_shift_of_all_cells_V": {"mean": -1.445, "standard_error": 0.093, "cells": 127, "mean_from_the_stack_with_no_layer": -1.183}, "r2SCAN": {"vacuum_step_hafnia_less_silica_eV": 0.01, "slab_gap_eV": 3.131, "highest_filled_state_shares": {"O": 0.92, "Si": 0.05, "Hf": 0.0, "Cs": 0.02, "Te": 0.01}, "lowest_empty_state_shares": {"O": 0.47, "Si": 0.02, "Hf": 0.01, "Cs": 0.03, "Te": 0.47}, "threshold_shift_V": -1.432, "largest_force_left_eV_per_angstrom": 0.209, "dopants": {"Cs": {"effective_coordination_number": 6.43, "oxygen_bond_angstrom": 3.111, "share_of_its_oxygens_on_Si": 0.52, "share_of_its_oxygens_on_Hf": 0.4}, "Te": {"effective_coordination_number": 3.53, "oxygen_bond_angstrom": 1.946, "share_of_its_oxygens_on_Si": 0.27, "share_of_its_oxygens_on_Hf": 0.6}}, "Si_O_Si_bridges": 45, "oxygens_on_one_Si": 6, "O_O_bonds": 0}, "structure_from_the_learned_potentials": {"cell_angstrom": [10.5, 10.5, 30.0], "elements": "O O Si O O O O O O Si Si O Si Si Si O O O Si O O O Si O O O Si Si O O Si O O O Si O Si O O Si O O O O O Si O Si O Si Si O O Si Si Si O O O O O Si O O O O Si Si O O O O Hf Hf O Hf O O Hf O Hf O O Hf Hf O Hf O Hf O O O O O O Hf O O O O O Hf O Hf O O Hf Hf O O Hf O O O O O O O O O Hf O O O O Hf O O Hf Hf Hf O O Hf O Hf Hf O O O O O Hf O Cs O O Cs O Te O Cs O O O Te Te O O Cs O Te", "tags": "100001000111110101000100000111101001000111011101100111001001000100101010111212121111222121222211111122111121212122212122121122121111222222221122111111111111111111", "positions_angstrom": [[5.412, 6.82, 11.455], [2.27, 1.735, 8.339], [4.449, 5.534, 6.141], [8.019, 7.15, 5.149], [8.524, 3.012, 6.373], [0.626, 4.667, 10.402], [5.318, 6.712, 5.4], [0.569, 9.319, 8.589], [6.514, 10.289, 7.639], [2.681, 0.685, 9.564], [0.593, 1.404, 11.681], [5.848, 8.66, 9.698], [9.211, 7.492, 11.491], [3.882, 10.209, 11.94], [6.81, 8.898, 8.456], [9.687, 1.204, 17.339], [5.598, 1.404, 5.776], [8.318, 9.114, 9.082], [6.651, 0.181, 6.041], [6.735, 7.722, 7.347], [9.37, 0.597, 7.792], [3.227, 2.961, 14.571], [8.494, 4.187, 7.486], [1.124, 5.967, 8.264], [9.398, 8.479, 6.84], [2.342, 7.92, 7.118], [1.857, 1.486, 6.751], [9.856, 3.72, 10.111], [3.917, 0.772, 10.66], [10.452, 8.43, 11.938], [8.359, 4.734, 12.448], [7.057, 4.287, 8.186], [4.156, 4.74, 12.553], [2.818, 5.676, 6.047], [5.484, 4.293, 8.531], [1.839, 7.322, 13.478], [4.62, 2.615, 6.274], [8.17, 0.663, 5.604], [8.886, 5.684, 7.07], [6.118, 8.25, 11.24], [1.73, 2.24, 12.511], [7.723, 8.243, 11.53], [1.88, 10.378, 6.519], [2.657, 9.196, 11.836], [10.09, 2.282, 10.784], [0.722, 6.192, 9.826], [4.791, 5.529, 7.737], [1.572, 7.956, 12.088], [5.33, 9.424, 12.081], [1.972, 9.331, 7.753], [1.638, 6.504, 6.798], [8.533, 4.26, 10.869], [3.763, 0.668, 13.271], [5.4, 5.21, 11.58], [9.27, 1.555, 6.469], [6.573, 7.714, 5.727], [9.714, 6.854, 10.044], [0.367, 1.914, 6.192], [4.869, 4.063, 5.542], [5.283, 4.454, 10.141], [4.868, 2.918, 7.875], [9.285, 6.987, 6.187], [3.149, 9.836, 8.745], [6.694, 4.796, 12.461], [9.59, 3.572, 8.514], [6.321, 9.27, 5.254], [2.582, 1.688, 13.782], [9.541, 9.507, 8.096], [1.376, 0.576, 10.532], [3.066, 2.214, 5.954], [1.778, 7.033, 10.704], [0.346, 6.641, 5.796], [4.774, 4.38, 20.74], [8.556, 4.259, 20.593], [10.209, 3.029, 20.724], [3.103, 0.597, 23.314], [6.562, 0.267, 21.09], [8.353, 9.689, 22.835], [4.704, 9.546, 20.69], [6.602, 7.284, 24.848], [10.371, 1.523, 19.246], [8.039, 2.499, 19.552], [3.02, 8.396, 21.014], [6.506, 1.276, 19.152], [10.103, 5.844, 23.325], [3.099, 4.47, 24.799], [8.356, 3.18, 24.422], [6.397, 1.495, 17.066], [4.854, 8.432, 24.419], [4.742, 5.746, 19.22], [1.354, 6.961, 23.033], [4.852, 1.715, 23.028], [4.853, 6.963, 23.03], [3.101, 9.721, 24.782], [9.7, 7.744, 17.456], [8.5, 9.469, 20.651], [1.404, 5.659, 19.188], [3.14, 0.428, 21.238], [10.091, 0.424, 21.201], [8.178, 7.643, 19.781], [10.101, 7.283, 24.848], [3.103, 5.844, 23.325], [4.615, 0.348, 19.126], [1.318, 4.248, 20.65], [7.509, 10.044, 18.816], [10.141, 5.558, 21.188], [6.602, 5.847, 23.322], [3.159, 1.732, 19.678], [10.107, 2.03, 24.842], [7.252, 9.329, 16.26], [8.353, 8.434, 24.42], [4.539, 8.228, 18.813], [8.358, 4.439, 22.842], [1.357, 1.714, 23.023], [1.348, 9.686, 22.835], [5.073, 2.826, 19.503], [6.605, 9.726, 24.791], [6.005, 7.936, 20.83], [4.858, 9.687, 22.836], [10.108, 4.473, 24.8], [1.214, 9.486, 20.632], [3.103, 2.027, 24.848], [10.183, 8.226, 21.013], [1.438, 8.133, 19.051], [4.849, 4.437, 22.843], [4.852, 3.18, 24.424], [6.664, 5.092, 21.052], [6.604, 4.473, 24.793], [2.98, 6.969, 19.608], [9.053, 9.605, 17.322], [10.106, 6.923, 19.298], [3.102, 5.663, 21.196], [8.352, 6.963, 23.031], [10.105, 0.595, 23.315], [6.603, 2.033, 24.844], [1.353, 8.43, 24.42], [6.603, 0.598, 23.317], [3.106, 7.281, 24.851], [10.102, 9.724, 24.79], [8.354, 1.714, 23.029], [1.535, 2.86, 19.015], [3.066, 3.169, 21.069], [1.356, 3.179, 24.421], [1.353, 4.435, 22.84], [2.432, 8.752, 16.064], [9.906, 9.889, 19.146], [8.979, 6.257, 12.529], [0.55, 5.516, 14.993], [7.731, 1.091, 14.558], [10.041, 1.091, 14.787], [8.916, 3.829, 13.59], [7.976, 3.93, 16.564], [9.958, 9.845, 15.39], [10.173, 0.654, 12.808], [1.628, 0.432, 19.213], [6.362, 0.315, 15.585], [6.249, 7.172, 19.114], [3.699, 5.623, 15.357], [1.6, 0.951, 14.825], [7.264, 1.358, 11.397], [8.94, 5.23, 18.93], [4.558, 4.353, 14.426]]}, "structure_after_r2SCAN": {"cell_angstrom": [10.5, 10.5, 30.0], "elements": "O O Si O O O O O O Si Si O Si Si Si O O O Si O O O Si O O O Si Si O O Si O O O Si O Si O O Si O O O O O Si O Si O Si Si O O Si Si Si O O O O O Si O O O O Si Si O O O O Hf Hf O Hf O O Hf O Hf O O Hf Hf O Hf O Hf O O O O O O Hf O O O O O Hf O Hf O O Hf Hf O O Hf O O O O O O O O O Hf O O O O Hf O O Hf Hf Hf O O Hf O Hf Hf O O O O O Hf O Cs O O Cs O Te O Cs O O O Te Te O O Cs O Te", "tags": "100001000111110101000100000111101001000111011101100111001001000100101010111212121111222121222211111122111121212122212122121122121111222222221122111111111111111111", "positions_angstrom": [[5.356, 6.772, 11.443], [2.27, 1.735, 8.339], [4.449, 5.534, 6.141], [8.019, 7.15, 5.149], [8.524, 3.012, 6.373], [0.609, 4.677, 10.412], [5.318, 6.712, 5.4], [0.569, 9.319, 8.589], [6.514, 10.289, 7.639], [2.706, 0.684, 9.556], [0.609, 1.327, 11.641], [5.847, 8.609, 9.681], [9.198, 7.404, 11.509], [3.879, 10.17, 11.935], [6.81, 8.898, 8.456], [9.857, 0.486, 16.804], [5.598, 1.404, 5.776], [8.316, 9.116, 9.075], [6.651, 0.181, 6.041], [6.735, 7.722, 7.347], [9.37, 0.597, 7.792], [3.187, 2.868, 14.574], [8.494, 4.187, 7.486], [1.124, 5.967, 8.264], [9.398, 8.479, 6.84], [2.342, 7.92, 7.118], [1.857, 1.486, 6.751], [9.86, 3.702, 10.11], [3.93, 0.746, 10.662], [10.453, 8.302, 11.972], [8.301, 4.64, 12.372], [7.057, 4.287, 8.186], [4.125, 4.649, 12.557], [2.818, 5.676, 6.047], [5.484, 4.293, 8.531], [1.929, 7.118, 13.357], [4.62, 2.615, 6.274], [8.17, 0.663, 5.604], [8.886, 5.684, 7.07], [6.099, 8.181, 11.224], [1.727, 2.15, 12.515], [7.702, 8.145, 11.517], [1.88, 10.378, 6.519], [2.624, 9.187, 11.875], [10.136, 2.277, 10.772], [0.706, 6.192, 9.816], [4.791, 5.529, 7.737], [1.584, 7.886, 12.059], [5.315, 9.36, 12.055], [1.972, 9.331, 7.753], [1.638, 6.504, 6.798], [8.488, 4.224, 10.784], [3.804, 0.624, 13.268], [5.339, 5.163, 11.579], [9.27, 1.555, 6.469], [6.573, 7.714, 5.727], [9.691, 6.831, 10.026], [0.367, 1.914, 6.192], [4.869, 4.063, 5.542], [5.241, 4.43, 10.127], [4.868, 2.918, 7.875], [9.285, 6.987, 6.187], [3.149, 9.836, 8.745], [6.65, 4.75, 12.424], [9.59, 3.572, 8.514], [6.321, 9.27, 5.254], [2.568, 1.58, 13.784], [9.541, 9.507, 8.096], [1.393, 0.547, 10.467], [3.066, 2.214, 5.954], [1.783, 7.067, 10.616], [0.346, 6.641, 5.796], [4.932, 3.45, 20.101], [8.838, 3.363, 19.987], [10.449, 2.141, 20.145], [3.347, -0.268, 22.681], [6.808, -0.571, 20.486], [8.597, 8.824, 22.202], [4.993, 8.596, 20.08], [6.846, 6.419, 24.215], [10.632, 0.636, 18.692], [8.219, 1.676, 19.006], [3.291, 7.473, 20.379], [6.75, 0.383, 18.596], [10.346, 4.98, 22.692], [3.343, 3.606, 24.166], [8.6, 2.315, 23.788], [6.54, 0.62, 16.536], [5.098, 7.567, 23.786], [4.803, 4.631, 18.524], [1.598, 6.096, 22.4], [5.095, 0.85, 22.395], [5.097, 6.098, 22.397], [3.345, 8.856, 24.149], [9.98, 6.83, 16.799], [8.73, 8.561, 20.043], [1.654, 4.727, 18.539], [3.39, -0.484, 20.609], [10.318, -0.478, 20.562], [8.506, 6.769, 19.003], [10.345, 6.418, 24.215], [3.347, 4.979, 22.692], [4.86, -0.612, 18.504], [1.57, 3.355, 20.029], [7.802, 9.205, 18.229], [10.407, 4.685, 20.552], [6.846, 4.982, 22.689], [3.416, 0.794, 19.064], [10.351, 1.165, 24.208], [7.462, 8.463, 15.685], [8.597, 7.57, 23.787], [4.976, 7.19, 18.448], [8.602, 3.574, 22.209], [1.601, 0.85, 22.39], [1.592, 8.821, 22.202], [5.314, 1.874, 18.953], [6.849, 8.862, 24.158], [6.583, 7.227, 20.358], [5.102, 8.822, 22.203], [10.352, 3.608, 24.166], [1.492, 8.565, 20.005], [3.347, 1.162, 24.215], [10.435, 7.332, 20.368], [1.719, 7.215, 18.417], [5.092, 3.572, 22.209], [5.096, 2.315, 23.79], [6.879, 4.468, 20.303], [6.847, 3.608, 24.16], [3.28, 6.026, 18.947], [9.274, 8.64, 16.731], [10.438, 6.014, 18.674], [3.313, 4.776, 20.579], [8.595, 6.098, 22.398], [10.349, -0.27, 22.682], [6.847, 1.168, 24.211], [1.597, 7.565, 23.786], [6.847, -0.267, 22.683], [3.349, 6.416, 24.218], [10.346, 8.86, 24.157], [8.598, 0.849, 22.395], [1.764, 1.942, 18.436], [3.294, 2.259, 20.449], [1.6, 2.314, 23.788], [1.597, 3.57, 22.207], [2.715, 8.441, 15.785], [10.179, 8.996, 18.491], [8.959, 6.139, 12.502], [0.673, 5.042, 14.716], [7.817, 0.31, 14.129], [10.073, 0.61, 14.707], [8.827, 3.613, 13.417], [7.864, 3.269, 16.124], [10.182, 9.272, 14.951], [10.245, 0.425, 12.636], [1.882, -0.484, 18.579], [6.492, -0.569, 15.087], [6.678, 6.046, 18.829], [3.739, 5.509, 15.342], [1.624, 0.754, 14.792], [7.379, 1.249, 11.419], [9.21, 4.321, 18.335], [4.543, 4.215, 14.414]]}, "run_times": ["melt and quench of 2 cells with the learned potential PET-MAD, 64 runs (162 atoms): 2,031 to 5,428 s each on 4 vCPUs (AMD EPYC, Intel Xeon).", "r²SCAN relaxation, 127 runs (162 atoms): 138 to 1,164 s each on 16 vCPUs (AMD EPYC, Intel Xeon).", "HSE06 single point, 4 runs (162 atoms): 661 to 1,314 s each on 16 vCPUs (AMD EPYC, Intel Xeon)."]}